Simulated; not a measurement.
{"formula": "C6H8N2OS", "space_group": "P2_1/c", "property": "effective masses", "method": {"name": "r²SCAN+rVV10 without spin–orbit coupling or phonons, as the bare bands' conductivity masses, averaged over each edge's carriers at 300 K", "program": "The DFT code and BoltzTraP2 26.3.1"}, "notes": ["A carrier's mass is the harmonic mean over directions.", "The distance to the next band is the least at one k-point, among the states within 0.1 eV of the edge.", "Values are capped at 50 mₑ. A heavier mass is only rough, and the interpolation's noise can make it far too light.", "Coordinates of k are in the reciprocal axes of the conventional cell.", "The remaining notes are on the crystal's structure and ground state.", "In a crystal of molecules, the gap in r²SCAN+rVV10 was typically 35 to 45% narrower than by G₀W₀ in our tests."], "caution": "Some of these results are doubtful; see the notes after them.", "structure": {"cell": {"a": 9.217, "b": 6.3, "c": 13.041, "beta": 109.26}, "sites": [["C", "4e", 0.0704, 0.0186, 0.1906], ["C", "4e", 0.1849, 0.1565, 0.225], ["C", "4e", 0.2048, 0.0234, 0.4776], ["C", "4e", 0.2282, 0.6752, 0.0455], ["C", "4e", 0.3044, 0.1604, 0.335], ["C", "4e", 0.3627, 0.699, 0.9243], ["H", "4e", -0.0111, 0.027, 0.109], ["H", "4e", 0.0534, 0.6094, 0.7412], ["H", "4e", 0.118, 0.7502, 0.0368], ["H", "4e", 0.1974, 0.2807, 0.1708], ["H", "4e", 0.2849, 0.6385, 0.1317], ["H", "4e", 0.3006, 0.1877, 0.8747], ["H", "4e", 0.3782, 0.5611, 0.5361], ["H", "4e", 0.4189, 0.1456, 0.3278], ["O", "4e", 0.1297, 0.1795, 0.4807], ["N", "4e", 0.2886, 0.5045, 0.9079], ["N", "4e", 0.325, 0.6986, 0.5016], ["S", "4e", 0.4788, 0.7166, 0.3579]], "relaxed_in": "r²SCAN+rVV10", "starting_structure": "a measured one from the Crystallography Open Database"}, "values": {"electron_mass_mₑ": 4.5, "electron_masses_by_direction_mₑ": {"at 2° from [10−1]": 2.5, "at 22° from [101]": 5.0, "along b": 15}, "electron_density_of_states_mass_mₑ": 8.8, "effective_density_of_conduction_states_at_300_K_per_cm3": 6.6e+20, "conduction_bottom_at": "Γ", "distance_to_the_next_conduction_band_eV": 0.0, "hole_mass_mₑ": 6.7, "hole_masses_by_direction_mₑ": {"along c": 3.0, "along b": 8.7, "normal to the bc plane": "over 50"}, "hole_density_of_states_mass_mₑ": 7.6, "effective_density_of_valence_states_at_300_K_per_cm3": 5.3e+20, "valence_top_at": "zone-boundary point k = (0.5, 0, 0)", "distance_to_the_next_valence_band_eV": 0.0}, "ground_state": {"method": "r²SCAN+rVV10", "program": "dft", "energy_above_hull_meV_per_atom": 204, "magnetic_order": "none"}, "notes_on_the_results": {"notes": ["The valence band comes within 0.02 eV of its top at Γ too.", "Holes, whose edge lies at the zone-boundary point k = (0.5, 0, 0): 3.05 mₑ along c, 8.72 along b and 140 normal to the bc plane, with a harmonic mean of 6.68. Their band comes within 0.02 eV of that edge at Γ, where the gap counts as direct. Their density-of-states mass, with all bands and valleys, is 7.63 mₑ. At the edge's own wavevector, the next band lies 0.19 eV lower. Among the states within 0.1 eV of the edge, that vertical distance falls to zero.", "HSE06 puts the conduction bottom at zone-boundary point k = (0.5, 0, 0), so the electrons' masses may differ from these."], "on_the_method": {"known_error": "We have no test on crystals of molecules or on bands as narrow as its electrons' and holes', whose masses depend strongly on the functional, and whose real carriers often hop as small polarons."}}, "run_times": {"this_property": ["r²SCAN+rVV10 single point with band energies, 7 runs (72 atoms, 12 k-points): from 11 s (bands at 1 k-point) to 2.1 min (bands at 320 k-points) on 16 vCPUs, summing to 6.0 min.", "BoltzTraP2, band interpolation and Boltzmann transport (72 atoms, 12 bands, 510 irreducible k-points): 17 s on 4 vCPUs (AMD EPYC).", "Together these used 98 vCPU-minutes."]}}